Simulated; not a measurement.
{"formula": "La2Zr2O7", "space_group": "Fd-3m", "property": "point defect", "of": {"defect": "F on O's site", "site": ["O", "48f", 0.4184, 0.125, 0.125]}, "method": {"name": "HSE06 supercell at one k-point, with the atoms held where r²SCAN left them after a search in PBEsol, and corrected for its size", "program": "VASP 6.6.1, with our DFT code for the band gap and the permittivities, and pydefect 0.10.1 for the correction", "known_error": "Twenty donors' levels were 0.13 eV from measured ones on average, but the eight deeper than 0.1 eV were 0.3 off and the worst 1.2."}, "notes": ["Only the nearest neighbours are listed, so longer bonds may be left out.", "The remaining notes are on the crystal's structure and ground state.", "The gap in r²SCAN is typically 20 to 30% too narrow, by our tests."], "caution": "Some of these results are doubtful; see the notes after them.", "values": {"host_band_gap_eV": 5.6, "stable_charges": null, "transition_levels": [{"charges": "+1/-1", "above_valence_band_eV": null, "below_conduction_band_eV": null}]}, "structure": {"origin_choice": 2, "cell": {"a": 10.814}, "sites": [["La", "16c", 0, 0, 0], ["Zr", "16d", 0.5, 0.5, 0.5], ["O", "8a", 0.125, 0.125, 0.125], ["O", "48f", 0.4184, 0.125, 0.125]], "relaxed_in": "r²SCAN", "starting_structure": "a measured one from the Crystallography Open Database"}, "ground_state": {"method": "r²SCAN", "program": "our DFT code", "energy_above_hull_meV_per_atom": 0, "magnetic_order": "none"}, "notes_on_the_results": {"notes": ["Charges from +1 to −1 were calculated, in a supercell of 88 atoms whose images lie 10.8 Å apart. There, at one mean-value k-point, away from Γ, VASP relaxed nine defect structures with PBEsol, and then, with r²SCAN, the best at each charge that the defect held. A relaxation stops, often at its first step in the second functional, once it is predicted to gain under 4 meV more in the first or 8 meV in the second, and that gain is counted. One that runs out of steps may have up to 50 meV left. The size correction (after Kumagai and Oba) uses a static permittivity of 30. Of two sites it is on the one that is lowest at a charge of +1, by 0.67 eV in PBEsol. Its other charges were started only there, and on another site its levels may differ.", "VASP then ran HSE06 on two of the defect's structures and on the perfect cell, with the atoms held. Those are the states that were stable in r²SCAN or might become so, and the hybrid hasn't tested any other charge. The valence-band top is the perfect cell's highest level, moved by r²SCAN's step from its k-point to the true top, and the gap of 5.6 eV is HSE06's by our DFT code.", "The study in r²SCAN has these doubts. At a charge of −1, but for the move of the conduction-band bottom to HSE06's, electrons are bound hardly more deeply than in the perfect crystal, if at all, and may lie on the host. So that charge isn't counted. Whether a charge more negative than 0 is stable isn't known, since that turns on an energy that this method can't give. The hybrid ran only on its structures, so a level beside a charge of −1 isn't settled here either.", "As the Fermi level rises through the gap, the defect's charge seems to go from +1 to −1. (+1/−1) isn't settled: at a charge of 0, the search for a trapped electron found only one that has at most a quarter of its orbital on any one atom, and whose depth this method can't give. Such a carrier can still be a small polaron that one atom shares with its neighbours. By r²SCAN or r²SCAN+rVV10, with the self-interaction taken out, most that we examined had over two thirds of their orbital on seven atoms. Whatever that state's energy, the charges +1 and −1 cross 4.51 eV above the valence-band top and 1.09 eV below the conduction-band bottom, so the donor level is at least that deep. The charge of −1 may not be stable at all, since the state at a charge of 0 may lie lower.", "Counting from the valence-band top, the study from r²SCAN's energies, in the same gap, has (+1/−1) unsettled at 4.41 eV. Not all of that study's levels are settled.", "At a charge of +1, it has 2 Zr at 2.22 Å and 2 La at 2.81 Å, where O had 2 Zr at 2.11 Å and 2 La at 2.64 Å. At a charge of −1, it has 2 Zr at 2.24 to 2.30 Å, 2 O at 2.69 Å and 2 La at 2.80 Å, where O had 2 Zr at 2.11 Å, 2 La at 2.64 Å and 2 O at 2.78 Å.", "HSE06 often makes so wide a gap too narrow, by a few tenths of an eV or, in the widest, by over 2 eV, so levels may lie further from one edge or both than is given, and one just inside the true gap may be missed.", "The remaining notes are on the crystal's structure and ground state.", "Learned potentials relaxed some other structures of this formula and put them higher, and DFT didn't calculate them, so one may still be lower."]}, "run_times": {"this_property": ["Our DFT code, r²SCAN single point (22 atoms, 3×3×3 k-mesh): 5 s on 4 vCPUs (AMD EPYC).", "Our DFT code, HSE06 single point (22 atoms, 16 k-points): 23 s on 16 vCPUs (AMD EPYC).", "Our DFT code, r²SCAN single point with band energies (22 atoms, 4×4×4 k-mesh, bands at 4 k-points): 12 s on 4 vCPUs (AMD EPYC).", "Our DFT code, r²SCAN DFPT Γ-point phonons, permittivity and Born charges with their ground state (22 atoms, 3×3×3 k-mesh, further k-points of its own for the field's response): 35 s on 16 vCPUs (AMD EPYC).", "pydefect, finite-size charge corrections, 13 runs: 2 to 4 s each on 4 vCPUs, summing to 39 s.", "Its runs, timed or not, include those on the perfect crystal, and the semilocal search for the defect's structures."]}}